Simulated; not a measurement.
{"material": "amorphous SiO₂/largely crystalline HfO₂ with an oxide layer of 50% Cs and 50% Nb", "family": "dipole layers between amorphous silica and largely crystalline hafnia", "design": {"dopant": "Cs", "codopant": "Nb", "share": 50}, "added_cations_1e14_per_cm2": {"Cs": 3.63, "Nb": 3.63}, "method": "Learned potentials made this structure. NEP89 quenched the two films, and PET-MAD relaxed them, and then, with every mass set to 25 u, melted the middle of the stack at 5000 K, held it at 3200 K for 4.5 ps, cooled it to 1400 K in 9 ps and then to 100 K, and relaxed it. r²SCAN at 500 eV (PAW, Γ point, dipole correction) then relaxed it for up to 12 steps, towards 0.12 eV/Å. Atoms tagged 0 stayed where the potentials put them, and those tagged 2 moved as one body. The undoped stacks' and crystalline oxides' values were calculated beforehand in the DFT code, with the same PAW files. A threshold shift is the vacuum step of a blank, which is the same stack with a layer of HfO₂, less this stack's.", "check_against_measurements": "This method missed its check: for six elements, differences between mean shifts were 0.32 V off, where 0.25 was allowed and predicting no change gives 0.44. That supports a large change's direction, and not its size. The other quantities are unchecked. No measured shift was compared for Cs. No measured shift was compared for Nb.", "limits": "There is no silicon channel, gate metal or fixed charge, and the layer was put at the interface by hand. The potentials have no explicit long-range electrostatics. PET-MAD's energies favour large dipoles more than r²SCAN's do, so it probably exaggerates differences between layers. The slab's free faces can set its gap. The melt's height is fixed by an assumed volume for each oxide, which the added thickness mostly repeats.", "note": "This is one small glass. Its step scatters from glass to glass by 0.6 to 1.2 V, depending on the layer, so only the mean of many is a prediction. A state's shares are as the DFT code divides it among the atoms, and another division would give other shares.", "zero_of_the_shifts": "The blank only adds HfO₂ to HfO₂, which should shift nothing, yet its vacuum step lies 0.26 ± 0.05 V from that of the stack with no layer, for an unknown cause. So the zero of these shifts is unsure by about that much, and those from the blank were mostly more negative than the measured ones.", "threshold_shift_of_all_cells_V": {"mean": -1.12, "standard_error": 0.103, "cells": 126, "mean_from_the_stack_with_no_layer": -0.86}, "r2SCAN": {"vacuum_step_hafnia_less_silica_eV": -0.32, "slab_gap_eV": 3.813, "highest_filled_state_shares": {"O": 0.92, "Si": 0.0, "Hf": 0.07, "Cs": 0.01, "Nb": 0.0}, "lowest_empty_state_shares": {"O": 0.31, "Si": 0.01, "Hf": 0.03, "Cs": 0.01, "Nb": 0.64}, "threshold_shift_V": -1.068, "largest_force_left_eV_per_angstrom": 0.11, "dopants": {"Cs": {"effective_coordination_number": 6.78, "oxygen_bond_angstrom": 3.136, "share_of_its_oxygens_on_Si": 0.48, "share_of_its_oxygens_on_Hf": 0.36}, "Nb": {"effective_coordination_number": 4.2, "oxygen_bond_angstrom": 1.895, "share_of_its_oxygens_on_Si": 0.06, "share_of_its_oxygens_on_Hf": 0.62}}, "Si_O_Si_bridges": 48, "oxygens_on_one_Si": 1, "O_O_bonds": 0}, "structure_from_the_learned_potentials": {"cell_angstrom": [10.5, 10.5, 30.0], "elements": "O O O Si O O Si Si O O O O O O Si O O Si Si O O O Si O O Si Si Si Si O O O Si Si O O O O O O O O O Si O Si O O O O O O Si Si Si O Si O Si O Si O O Si O Si Si O O O O O O O Hf O O O Hf O O O Hf O O O O Hf Hf Hf O Hf Hf Hf O Hf Hf O Hf O Hf Hf O O O Hf Hf O O O O O Hf O O O Hf O O O Hf Hf O Hf O Hf Hf O O O O O O O O O Hf O O O O O O O O O Cs O Cs Nb Cs O Nb O O Nb O Nb O O O O O Cs", "tags": "00101011101100111000011000001111010101111000110011001100011111110000110021212221121112122211212111211121221221111212221222212111111222112222121211111111111111111111", "positions_angstrom": [[1.993, 1.491, 8.807], [4.124, 2.274, 7.41], [2.112, 8.802, 12.303], [9.264, 4.665, 5.886], [8.4, 0.602, 10.543], [5.684, 2.677, 5.379], [4.724, 10.225, 9.425], [3.634, 4.116, 11.118], [8.809, 8.868, 10.102], [8.797, 4.752, 7.44], [10.12, 9.338, 12.182], [0.853, 5.738, 9.62], [2.145, 7.383, 7.87], [10.11, 0.345, 8.562], [6.369, 5.423, 10.447], [0.549, 2.723, 15.133], [3.398, 3.635, 9.616], [0.971, 0.713, 7.8], [4.201, 2.12, 5.804], [4.209, 0.537, 5.442], [8.827, 8.846, 5.895], [3.822, 2.791, 12.045], [8.728, 10.196, 9.182], [0.707, 1.694, 6.517], [6.186, 9.282, 5.875], [2.077, 8.446, 6.638], [9.853, 7.606, 6.205], [4.667, 9.713, 6.263], [4.711, 1.459, 11.73], [4.78, 8.265, 12.041], [7.618, 5.068, 11.422], [6.614, 4.708, 9.013], [0.854, 7.152, 8.835], [8.713, 3.884, 11.287], [7.365, 2.613, 7.509], [4.754, 1.23, 10.1], [4.688, 10.034, 7.852], [6.02, 9.52, 10.061], [0.489, 6.78, 12.055], [0.936, 8.299, 9.989], [3.861, 0.232, 12.401], [10.065, 7.369, 7.832], [2.804, 2.816, 5.231], [7.881, 3.848, 8.427], [3.44, 9.496, 10.128], [7.544, 1.72, 13.228], [1.689, 9.894, 7.242], [1.978, 3.761, 7.508], [10.245, 4.348, 11.553], [6.319, 7.004, 10.298], [3.549, 8.567, 5.962], [7.71, 10.076, 7.899], [3.54, 9.268, 11.737], [0.861, 5.448, 11.22], [2.926, 2.761, 8.377], [8.186, 3.61, 5.213], [1.425, 3.113, 6.123], [7.368, 8.746, 12.159], [8.572, 9.81, 11.665], [8.388, 0.356, 13.048], [6.183, 8.348, 11.16], [8.447, 2.838, 12.449], [6.134, 1.598, 12.405], [0.711, 8.317, 11.586], [9.304, 6.249, 5.469], [7.235, 2.443, 5.887], [7.643, 9.903, 6.288], [7.726, 0.898, 5.596], [8.686, 3.349, 9.746], [2.318, 4.879, 11.663], [0.268, 4.088, 5.552], [0.856, 7.983, 5.654], [8.369, 4.81, 24.735], [9.526, 6.593, 19.064], [1.825, 3.058, 24.359], [6.904, 8.356, 20.853], [8.367, 1.311, 24.73], [0.354, 10.059, 22.974], [9.74, 8.308, 23.26], [4.352, 1.319, 21.152], [6.895, 6.7, 18.682], [0.352, 3.06, 22.972], [5.508, 8.305, 19.266], [7.143, 9.67, 15.745], [7.037, 4.824, 20.598], [3.077, 10.065, 22.776], [3.834, 8.364, 21.007], [1.826, 10.058, 24.361], [1.826, 6.557, 24.355], [7.077, 6.558, 24.363], [3.245, 6.118, 15.695], [3.222, 3.052, 20.668], [4.492, 8.31, 23.257], [3.051, 10.21, 20.633], [3.12, 8.31, 24.727], [8.165, 9.984, 20.687], [8.074, 6.633, 20.534], [7.075, 1.303, 20.64], [7.073, 3.058, 24.36], [5.013, 6.548, 20.054], [8.249, 3.109, 20.563], [0.304, 5.03, 19.414], [0.677, 1.309, 24.787], [4.442, 10.197, 19.185], [3.12, 4.808, 24.725], [9.74, 1.308, 23.26], [0.302, 1.131, 19.483], [5.929, 8.312, 24.787], [5.602, 3.057, 22.969], [4.477, 2.951, 19.08], [9.505, 4.874, 21.084], [7.113, 3.109, 18.797], [5.699, 1.344, 19.17], [3.078, 6.56, 22.771], [1.55, 6.843, 19.487], [5.604, 6.56, 22.973], [4.487, 1.308, 23.26], [0.679, 4.811, 24.785], [1.418, 9.739, 19.558], [8.328, 10.059, 22.776], [7.075, 10.059, 24.359], [9.738, 4.809, 23.26], [8.37, 8.308, 24.733], [5.737, 4.922, 18.937], [0.679, 8.306, 24.786], [3.147, 6.298, 20.634], [0.133, 8.319, 18.704], [4.367, 7.881, 17.622], [1.394, 7.934, 17.178], [8.839, 1.423, 16.877], [5.991, 4.339, 16.865], [8.326, 6.559, 22.777], [0.354, 6.558, 22.965], [5.928, 4.808, 24.784], [9.527, 1.292, 21.153], [3.586, 5.371, 18.522], [4.491, 4.808, 23.255], [5.926, 1.308, 24.786], [3.073, 3.054, 22.772], [3.119, 1.31, 24.735], [4.31, 4.652, 21.217], [8.324, 3.062, 22.775], [9.472, 8.323, 21.064], [5.606, 10.06, 22.967], [6.961, 9.849, 18.778], [1.872, 1.522, 20.62], [3.459, 3.151, 15.87], [4.981, 4.981, 11.163], [6.314, 6.987, 15.206], [2.913, 6.741, 17.307], [0.848, 1.644, 12.037], [6.145, 1.369, 17.195], [10.434, 2.96, 16.773], [7.183, 2.318, 14.697], [1.826, 4.539, 20.612], [7.173, 2.905, 16.593], [0.866, 4.486, 17.531], [8.064, 10.145, 17.14], [0.965, 1.569, 17.65], [9.88, 3.07, 19.254], [9.383, 8.808, 17.075], [8.747, 3.95, 16.581], [9.464, 10.148, 19.129], [0.791, 9.904, 15.145]]}, "structure_after_r2SCAN": {"cell_angstrom": [10.5, 10.5, 30.0], "elements": "O O O Si O O Si Si O O O O O O Si O O Si Si O O O Si O O Si Si Si Si O O O Si Si O O O O O O O O O Si O Si O O O O O O Si Si Si O Si O Si O Si O O Si O Si Si O O O O O O O Hf O O O Hf O O O Hf O O O O Hf Hf Hf O Hf Hf Hf O Hf Hf O Hf O Hf Hf O O O Hf Hf O O O O O Hf O O O Hf O O O Hf Hf O Hf O Hf Hf O O O O O O O O O Hf O O O O O O O O O Cs O Cs Nb Cs O Nb O O Nb O Nb O O O O O Cs", "tags": "00101011101100111000011000001111010101111000110011001100011111110000110021212221121112122211212111211121221221111212221222212111111222112222121211111111111111111111", "positions_angstrom": [[1.993, 1.491, 8.807], [4.124, 2.274, 7.41], [2.152, 8.728, 12.293], [9.264, 4.665, 5.886], [8.367, 0.512, 10.525], [5.684, 2.677, 5.379], [4.754, 10.182, 9.428], [3.662, 4.04, 11.135], [8.86, 8.803, 10.025], [8.797, 4.752, 7.44], [10.133, 9.228, 12.15], [0.844, 5.722, 9.602], [2.145, 7.383, 7.87], [10.11, 0.345, 8.562], [6.394, 5.328, 10.485], [1.241, 1.801, 15.101], [3.44, 3.603, 9.614], [0.971, 0.713, 7.8], [4.201, 2.12, 5.804], [4.209, 0.537, 5.442], [8.827, 8.846, 5.895], [3.81, 2.694, 12.032], [8.741, 10.165, 9.165], [0.707, 1.694, 6.517], [6.186, 9.282, 5.875], [2.077, 8.446, 6.638], [9.853, 7.606, 6.205], [4.667, 9.713, 6.263], [4.746, 1.395, 11.746], [4.772, 8.169, 11.989], [7.672, 4.97, 11.42], [6.603, 4.645, 9.028], [0.854, 7.152, 8.835], [8.768, 3.787, 11.267], [7.365, 2.613, 7.509], [4.84, 1.171, 10.122], [4.688, 10.034, 7.852], [6.02, 9.4, 10.017], [0.528, 6.698, 12.057], [0.972, 8.266, 9.999], [3.932, 0.142, 12.415], [10.065, 7.369, 7.832], [2.804, 2.816, 5.231], [7.881, 3.848, 8.427], [3.445, 9.489, 10.116], [7.625, 1.554, 13.169], [1.689, 9.894, 7.242], [1.978, 3.761, 7.508], [10.298, 4.256, 11.544], [6.32, 6.896, 10.283], [3.549, 8.567, 5.962], [7.71, 10.076, 7.899], [3.569, 9.207, 11.711], [0.891, 5.38, 11.194], [2.926, 2.761, 8.377], [8.186, 3.61, 5.213], [1.425, 3.113, 6.123], [7.404, 8.608, 12.078], [8.598, 9.674, 11.604], [8.398, 0.185, 12.964], [6.18, 8.242, 11.132], [8.498, 2.725, 12.425], [6.143, 1.588, 12.473], [0.746, 8.238, 11.595], [9.304, 6.249, 5.469], [7.235, 2.443, 5.887], [7.643, 9.903, 6.288], [7.726, 0.898, 5.596], [8.722, 3.309, 9.71], [2.358, 4.847, 11.632], [0.268, 4.088, 5.552], [0.856, 7.983, 5.654], [9.117, 3.706, 24.64], [10.213, 5.485, 18.956], [2.573, 1.954, 24.264], [7.615, 7.286, 20.766], [9.115, 0.207, 24.636], [1.101, 8.955, 22.878], [10.488, 7.204, 23.165], [5.084, 0.216, 21.047], [7.601, 5.633, 18.642], [1.099, 1.956, 22.877], [6.215, 7.207, 19.144], [7.838, 8.585, 15.69], [7.777, 3.742, 20.571], [3.824, 8.961, 22.681], [4.516, 7.28, 20.906], [2.574, 8.954, 24.266], [2.574, 5.453, 24.26], [7.824, 5.454, 24.268], [3.831, 4.94, 15.646], [3.928, 1.952, 20.588], [5.24, 7.206, 23.162], [3.765, 9.11, 20.527], [3.868, 7.206, 24.632], [8.874, 8.898, 20.599], [8.774, 5.556, 20.445], [7.794, 0.196, 20.582], [7.82, 1.954, 24.264], [5.729, 5.495, 20.022], [8.988, 2.014, 20.504], [1.023, 3.964, 19.38], [1.425, 0.205, 24.692], [5.134, 9.113, 19.064], [3.868, 3.704, 24.63], [10.487, 0.204, 23.165], [1.019, 0.039, 19.397], [6.676, 7.208, 24.692], [6.35, 1.953, 22.874], [5.184, 1.846, 19.001], [10.238, 3.772, 21.007], [7.816, 2.001, 18.791], [6.413, 0.238, 19.115], [3.826, 5.456, 22.676], [2.21, 5.774, 19.478], [6.352, 5.456, 22.878], [5.235, 0.204, 23.164], [1.427, 3.707, 24.69], [2.119, 8.661, 19.45], [9.075, 8.955, 22.681], [7.823, 8.955, 24.264], [10.486, 3.705, 23.165], [9.118, 7.204, 24.638], [6.358, 3.806, 19.03], [1.427, 7.202, 24.691], [3.844, 5.218, 20.555], [0.798, 7.232, 18.654], [4.995, 6.744, 17.58], [2.045, 6.776, 17.133], [9.49, 0.448, 16.72], [6.643, 3.37, 16.991], [9.074, 5.455, 22.682], [1.102, 5.454, 22.87], [6.676, 3.704, 24.689], [10.263, 0.202, 21.061], [4.245, 4.283, 18.543], [5.239, 3.704, 23.16], [6.674, 0.204, 24.691], [3.821, 1.95, 22.677], [3.866, 0.206, 24.64], [5.078, 3.538, 21.085], [9.072, 1.958, 22.68], [10.209, 7.236, 20.926], [6.354, 8.956, 22.872], [7.662, 8.788, 18.68], [2.595, 0.424, 20.52], [4.23, 2.072, 15.73], [5.034, 4.858, 11.22], [8.204, 5.652, 15.578], [3.557, 5.578, 17.249], [0.875, 1.481, 12.317], [6.864, 0.335, 17.118], [11.118, 1.959, 16.747], [7.462, 1.915, 14.728], [2.546, 3.445, 20.561], [7.822, 1.96, 16.663], [1.591, 3.456, 17.49], [8.77, 9.141, 17.036], [1.639, 0.514, 17.552], [10.594, 1.987, 19.169], [10.085, 7.778, 16.976], [9.43, 2.98, 16.601], [10.152, 9.1, 19.021], [2.017, 8.994, 15.389]]}, "run_times": ["melt and quench of 2 cells with the learned potential PET-MAD, 64 runs (164 atoms): 2,175 to 7,073 s each on 4 vCPUs (AMD EPYC, Intel Xeon).", "r²SCAN relaxation, 127 runs (164 atoms): 113 to 1,420 s each on 16 vCPUs (AMD EPYC, Intel Xeon).", "HSE06 single point, 4 runs (164 atoms): 481 to 994 s each on 16 vCPUs (AMD EPYC, Intel Xeon)."]}